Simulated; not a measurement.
{"formula": "Hf2VRu5B2", "space_group": "P4/mbm", "property": "relaxed structure and formation energy", "method": {"name": "r²SCAN", "program": "dft", "known_error": "On alloys and other crystals with few anions or none in our tests, it missed measured formation enthalpies by 0.05 eV per atom and volumes by 1.5% on average. Its competing phases and elements may have used any of our builds. Put on one zero, their energies agreed within 0.13 meV per atom in nine of ten, but about one magnetic run in fifty ended in another state."}, "notes": ["A learned potential took the relaxation's first steps, and DFT finished it. No distortion of lower symmetry was looked for, except any that an order of spins or orbitals brings, so the crystal may be unstable against one.", "The values with spin–orbit coupling rest on a further run, with no atom moved. All the others leave it out.", "The hull is built from a list of measured and predicted phases of these elements, in the same method. Most of those were relaxed by a learned potential and then loosely by DFT, which in a few left the potential's cell as it was.", "In our tests the cohesive energies of 22 transition metals missed by 0.4 eV per atom on average, and a compound carries its elements' errors in proportion.", "The states at the Fermi level are averaged over about 0.1 eV.", "A label such as Ru1 counts that element's sites, in the structure's order.", "Our list of phases has no other structure of this formula, so none was compared."], "structure": {"cell": {"a": 9.287, "c": 3.045}, "sites": [["Hf", "4g", 0.1758, 0.6758, 0], ["V", "2a", 0, 0, 0], ["Ru", "2c", 0, 0.5, 0.5], ["Ru", "8j", 0.0694, 0.2131, 0.5], ["B", "4g", 0.3767, 0.8767, 0]], "relaxed_in": "r²SCAN", "before_relaxation": {"source": "a calculated one from the Alexandria database", "space_group": "P4/mbm", "cell": {"a": 9.351, "c": 3.06}, "sites": [["Hf", "4g", 0.1759, 0.6759, 0], ["V", "2a", 0, 0, 0], ["Ru", "2c", 0, 0.5, 0.5], ["Ru", "8j", 0.0692, 0.2133, 0.5], ["B", "4g", 0.3767, 0.8767, 0]]}}, "values": {"formation_energy_eV_per_atom": -0.718, "energy_above_hull_meV_per_atom": 0, "cohesive_energy_eV_per_atom": 6.84, "band_gap_eV": 0.0, "states_at_fermi_level_per_eV_per_atom": 0.32, "unenhanced_sommerfeld_coefficient_mJ_per_K2_per_mol_of_atoms": 0.75, "density_g_per_cm3": 11.82, "volume_Å3_per_atom": 13.13, "magnetic_order": "none", "formation_energy_with_spin_orbit_eV_per_atom": -0.72, "band_gap_with_spin_orbit_eV": 0.0, "states_at_fermi_level_with_spin_orbit_per_eV_per_atom": 0.32, "dimensions_of_bonding": 3, "is_polar": false, "nearest_neighbours_Å": {"Ru–B": 2.21, "V–Ru": 2.58, "Hf–B": 2.64}, "neighbours": {"Hf": "3 B (1 at 2.64 and 2 at 2.82 Å), 10 Ru (2 at 2.77, 4 at 2.84 and 4 at 2.93 Å), 2 Hf at 3.05 Å and 2 V at 3.42 Å", "V": "8 Ru at 2.58 Å, 2 V at 3.05 Å and 4 Hf at 3.42 Å", "Ru1": "4 B at 2.22 Å, 6 Ru (4 at 2.74 and 2 at 3.05 Å) and 4 Hf at 2.77 Å", "Ru2": "2 B at 2.21 Å (87° apart), 2 V at 2.58 Å, 6 Ru at 2.74 to 3.05 Å and 4 Hf (2 at 2.84 and 2 at 2.93 Å)", "B": "6 Ru (4 at 2.21 and 2 at 2.22 Å) and 3 Hf (1 at 2.64 and 2 at 2.82 Å)"}, "lowest_mixture_of_other_formulas": [{"formula": "Hf3Ru5B2", "space_group": "P4/mbm", "share_of_atoms": 0.5, "formation_energy_eV_per_atom": -0.73, "structure_is_by_analogy": true}, {"formula": "VB", "space_group": "Cmcm", "share_of_atoms": 0.2, "formation_energy_eV_per_atom": -0.917, "structure_is_from": "the Materials Project"}, {"formula": "Ru", "share_of_atoms": 0.2}, {"formula": "HfRu", "space_group": "Pm-3m", "share_of_atoms": 0.1, "formation_energy_eV_per_atom": -0.864, "structure_is_from": "the Materials Project"}], "energy_above_that_mixture_meV_per_atom": -83}, "notes_on_the_results": {"notes": ["The formation energy is relative to hcp Hf, bcc V, hcp Ru and α-rhombohedral B.", "The relaxed crystal is itself among the listed phases, one from Alexandria.", "No lower state came from starting with parallel spins."]}, "run_times": {"relaxation_and_ground_state": ["The learned potential PET-OMat, first guess at the structure, which DFT may not use (20 atoms): 9 s on 4 vCPUs (Intel Xeon).", "r²SCAN single point, 4 runs (20 atoms): from 22 s (126 k-points, light settings) to 75 s (126 k-points, spin-polarised, light settings) on 4 vCPUs (Intel Xeon), summing to 3.5 min.", "r²SCAN single point (20 atoms, 320 k-points): 15 s on 16 vCPUs (AMD EPYC).", "r²SCAN relaxation, 2 runs (20 atoms): 8 s (144 k-points, 5 steps) and 28 s (320 k-points, 4 steps) on 16 vCPUs.", "r²SCAN single point with band energies (20 atoms, 162 k-points, bands at 114 k-points): 15 s on 16 vCPUs (AMD EPYC).", "r²SCAN single point with density of states (20 atoms, 108 k-points, 864-point k-mesh for the density of states): 9 s on 16 vCPUs (AMD EPYC).", "r²SCAN+SOC single point with density of states (20 atoms, 108 k-points, 864-point k-mesh for the density of states): 79 s on 16 vCPUs (Intel Xeon).", "Together these used 56 vCPU-minutes."]}}